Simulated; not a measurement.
{"formula": "CrMn3Ir12", "space_group": "P4/mmm", "property": "orbital make-up of the electronic states", "method": {"name": "r²SCAN, with Löwdin's projections of the states", "program": "our DFT code", "known_error": "In our tests on 61 crystals, our DFT code and VASP agreed within 0.05 eV on a centre and 1 point on a share nine times in ten, but another choice of orbitals often changes a share by 10 to 60% of itself, and typically moves a centre by 0.1 eV, or by 0.3 for an early metal's d and 0.7 for a metal's p."}, "notes": ["Our DFT code projects the states on free atoms' orbitals, made orthogonal by Löwdin's method, and our own script averages over energy, so counts and shares are approximate.", "A shell's centre is the mean energy of the middle 80% of its filled states, over all its element's atoms, and its marks are the means around their 10% and 90% points. Its count includes its share of the bonds, so a formally empty shell has one too.", "Energies are from the Fermi level, and states are counted down to −12 eV, or −17 for Cr 3d. A shell may have gaps between its marks, so its centre is a mean and needn't be a level. Weight in a distant band can pull a mark far out, and the centre too.", "Densities of states are of both spins, and are converged to about 5%, except beside narrow peaks and in dips. Those at the Fermi level are averaged over about 0.1 eV, so beside a steep edge they take in its tail.", "The rest of the states lies in shells that aren't named, such as most elements' outer s, or in no orbital, as between the atoms. Most metals' empty p shells aren't projected on, so their neighbours' counts and shares take in part of that weight.", "These states are calculated without spin–orbit coupling, which would split Ir 5d.", "The remaining notes are on the crystal's structure and ground state.", "r²SCAN puts the magnetic metals Cr, Fe and Co too low in energy beside many of their compounds, so one that has been made can seem unstable, most of all where that element is among its competing phases.", "r²SCAN can give a metal moments that are too large, or that the real one lacks, and can choose the wrong order."], "structure": {"cell": {"a": 3.81, "c": 15.299}, "sites": [["Cr", "1a", 0, 0, 0], ["Mn", "1b", 0, 0, 0.5], ["Mn", "2g", 0, 0, 0.2489], ["Ir", "1c", 0.5, 0.5, 0], ["Ir", "1d", 0.5, 0.5, 0.5], ["Ir", "2h", 0.5, 0.5, 0.2494], ["Ir", "4i", 0, 0.5, 0.1229], ["Ir", "4i", 0, 0.5, 0.3746]], "relaxed_in": "r²SCAN", "starting_structure": "a calculated one from the Alexandria database"}, "values": {"filled_shells": {"Cr 3d": {"electrons_per_atom": 5.0, "centre_eV": -2.57, "lower_mark_eV": -5.9, "upper_mark_eV": -0.7}, "Mn 3d": {"electrons_per_atom": 5.6, "centre_eV": -2.9, "lower_mark_eV": -5.5, "upper_mark_eV": -0.8}, "Ir 5d": {"electrons_per_atom": 7.9, "centre_eV": -3.59, "lower_mark_eV": -6.3, "upper_mark_eV": -0.8}}, "states_at_the_fermi_level_per_eV_per_atom": 0.82, "mean_states_per_eV_per_atom_in_ranges_from_the_fermi_level": {"−1.5 to 0 eV": 1.06, "−0.3 to 0 eV": 0.92, "0 to 0.3 eV": 0.78, "0 to 1.5 eV": 0.72}, "shares_at_the_fermi_level_percent": {"Ir 5d": 75, "Mn 3d": 13, "Cr 3d": 4, "the rest": 8}, "states_at_the_fermi_level_per_eV_per_atom_of_its_element": {"Cr 3d": 0.55, "Mn 3d": 0.55, "Ir 5d": 0.82}}, "ground_state": {"method": "r²SCAN", "program": "our DFT code", "energy_above_hull_meV_per_atom": 16, "magnetic_order": "ferrimagnetic"}, "notes_on_the_results": {"notes": ["Within 1.5 eV of the Fermi level the density of states, per eV and atom and averaged over about 0.1 eV, is highest (1.29) at −1.30 eV. Within 1.5 eV of the Fermi level it is lowest (0.62) at +1.35 eV."]}, "run_times": {"this_property": ["Our DFT code, r²SCAN single point with density of states (16 atoms, 243 k-points, 1,445-point k-mesh for the density of states, spin-polarised): 71 s on 16 vCPUs (AMD EPYC)."]}}